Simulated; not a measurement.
{"formula": "GdIrCl6", "space_group": "C2", "property": "one free layer's structure and bands, and the energy to peel it off the crystal", "method": {"name": "r²SCAN+rVV10, with HSE06 for the gap that is marked so", "program": "dft", "known_error": "Layers with moments or a Hubbard U are all but untested against measurement, and in our tests of r²SCAN+rVV10 on others its exfoliation energies lay within the wide scatter of measurements for three crystals and 35% under the one measurement for a fourth, the gaps of 11 monolayers were on average a fifth narrower than tunnelling spectra give on a substrate (which itself narrows them), and the ionisation energies of three dichalcogenides were within 0.15 eV of the usual values on a substrate, so that with the narrow gaps their affinities came out 0.4 to 0.6 eV too large, while wide-gap BN's ionisation energy was 1.5 eV too small. Those tests were all without HSE06."}, "notes": ["The layer's other figures leave out spin–orbit coupling.", "The free layer keeps the order of spins that it has within the crystal, and no other was tried.", "The shortest contact between the crystal's layers is Cl–Cl.", "The layer was relaxed with about 14 Å of vacuum between its images, keeping its symmetry, and wasn't tested for distortions or unstable vibrations. Its cell is converged to about 0.3% by its stress, with any steps made between relaxations in fixed cells.", "The space group and the ground state are the bulk crystal's, as are the sizes of the errors in the later notes, though their warnings about the method hold for the layer too.", "The remaining notes are on the crystal's structure and ground state.", "The gap of a halide in r²SCAN+rVV10 is typically 25 to 35% too narrow, by our tests.", "r²SCAN+rVV10 can choose the wrong magnetic order, or give one to a crystal that really has none."], "caution": "Some of these results are doubtful; see the notes after them.", "values": {"exfoliation_energy_meV_per_Å2": 12.4, "exfoliation_energy_meV_per_atom": 53, "layer_band_gap_eV": 2.64, "layer_gap_is_direct": null, "layer_least_direct_gap_within_one_spin_eV": 2.68, "layer_least_direct_gap_at": "a point 0.6 of the way from Γ to K", "layer_band_gap_hse06_eV": 3.96, "layer_band_gap_with_spin_orbit_eV": 2.35, "layer_ionisation_energy_eV": 6.91, "layer_electron_affinity_eV": 4.28, "layer_magnetic_order": "ferromagnetic", "layer_net_moment_μB_per_formula_unit": 7.0, "layer_thickness_between_outermost_nuclei_Å": 2.87, "layer_strain_when_freed_percent": {"least": -0.1, "greatest": 0.2}, "layer_spacing_in_the_crystal_Å": 5.89, "shortest_contact_between_layers_Å": 3.54}, "structure": {"free_layer": {"layer_group_in_its_standard_setting": "p312", "cell": {"a": 6.289, "b": 6.289, "gamma": 120.0}, "columns": ["element", "x", "y", "height_Å", "moment_within_its_sphere_μB"], "atoms": [["Gd", 0.0, 0.0, 0.0, 6.94], ["Ir", 0.3333, 0.6667, 0.0, 0.01], ["Cl", 0.0292, 0.6574, -1.436, -0.01], ["Cl", 0.3426, 0.3718, -1.436, -0.01], ["Cl", 0.6282, 0.9708, -1.436, -0.01], ["Cl", 0.0292, 0.3718, 1.436, -0.01], ["Cl", 0.3426, 0.9708, 1.436, -0.01], ["Cl", 0.6282, 0.6574, 1.436, -0.01]], "relaxed_in": "r²SCAN+rVV10"}, "bulk_crystal": {"cell": {"a": 6.293, "b": 10.868, "c": 6.252, "beta": 109.53}, "sites": [["Gd", "2a", 0, 0, 0], ["Ir", "2a", 0, 0.6682, 0], ["Cl", "4c", 0.2236, 0.6741, 0.7622], ["Cl", "4c", 0.222, 0.5149, 0.2435], ["Cl", "4c", 0.2373, 0.8151, 0.2468]], "relaxed_in": "r²SCAN+rVV10", "starting_structure": "a calculated one from the Open Quantum Materials Database"}}, "ground_state": {"method": "r²SCAN+rVV10", "program": "dft", "energy_above_hull_meV_per_atom": 57, "magnetic_order": "ferromagnetic", "kind_of_order_is_decided_in_this_method": false}, "notes_on_the_results": {"notes": ["The layer's gap comes out indirect, with its valence top at M and its conduction bottom at a point 0.6 of the way from Γ to K, but by under 0.1 eV, too little for the method to settle.", "In HSE06, by the DFT code, at the same positions and without spin–orbit coupling, the layer's gap is 3.96 eV. The crystal's gap in HSE06 is 3.54 eV.", "In the DFT code's r²SCAN+rVV10, the layer's gap is 2.35 eV with spin–orbit coupling and 2.64 eV without. The run with the coupling was started with the spins along the layer's normal.", "The remaining notes are on the crystal's structure and ground state.", "The magnetic order is undecided, since the lowest states are too close to rank with confidence."]}, "run_times": {"this_property": ["r²SCAN+rVV10 single point, 6 runs (8 atoms, spin-polarised): from 22 s to 33 s (both of those: 16 k-points, cell with vacuum) on 4 vCPUs (Intel Xeon), summing to 2.9 min.", "r²SCAN+rVV10 single point, 4 runs (8 atoms, 80 k-points, spin-polarised): 6 to 9 s each on 16 vCPUs (AMD EPYC), summing to 31 s.", "r²SCAN+rVV10 relaxation in a fixed cell, 4 runs (8 atoms, 16 k-points, spin-polarised, cell with vacuum): from 8 s to 15 s (both of those: 4 steps) on 16 vCPUs (AMD EPYC), summing to 42 s.", "r²SCAN+rVV10 single point with band energies, 4 runs (8 atoms, 16 k-points, spin-polarised, cell with vacuum): from 10 s (bands at 36 k-points) to 16 s (bands at 18 k-points) on 16 vCPUs, summing to 48 s.", "r²SCAN+rVV10 single point with band energies (8 atoms, 12 k-points, bands at 11 k-points, spin-polarised, cell with vacuum): 39 s on 4 vCPUs (Intel Xeon).", "HSE06 single point with band energies, 2 runs (8 atoms, spin-polarised): 31 s (36 k-points, bands at 6 k-points) and 34 s (12 k-points, bands at 3 k-points, cell with vacuum) on 16 vCPUs (AMD EPYC).", "r²SCAN+rVV10+SOC single point with band energies, 2 runs (8 atoms, 12 k-points, cell with vacuum): 14 s (bands at 11 k-points) and 16 s (with a search for the band edges over many further k-points) on 16 vCPUs.", "Together these used 72 vCPU-minutes."]}}